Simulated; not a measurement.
{"formula": "Mg2TiGeN4", "space_group": "Pmn2_1", "property": "Seebeck coefficient against doping and temperature", "of": {"carriers": "electrons"}, "method": {"name": "Boltzmann equation at a constant relaxation time, on r²SCAN's bands with spin–orbit coupling", "program": "The DFT code and BoltzTraP2 26.3.1", "known_error": "In our only tests with gaps over 1 eV in r²SCAN, on three oxides and TiCoSb, whose gaps reach 2.2 eV, it fell short of all 14 measured coefficients, typically by a third."}, "notes": ["BoltzTraP2 interpolated the bands from 150 k-points that symmetry leaves distinct, and misses further points near the edges by about 2 meV.", "Each mass is that of one parabolic band with as many electrons and the same conductivity or Seebeck coefficient.", "The values without an axis are for grains of all orientations side by side.", "While one sign of carrier conducts, the coefficient depends on how the relaxation time changes with energy, and not on its length. The second set of values has scattering in proportion to the density of states, which in doped crystals missed measurements by more, nearly always falling short, and sometimes had the wrong sign.", "The highest power factor is sought among the dopings of 10¹⁷ to 10²¹ per cm³ that give the coefficient the carriers' own sign, and leave the Fermi level within 0.5 eV of the gap.", "Doping only moves the Fermi level in the static crystal's bands, which is crude at 10²¹ per cm³. Phonon drag and polarons are left out, and whether the crystal can be so doped or so heated isn't calculated.", "The remaining notes are on the crystal's structure and ground state.", "The gap in r²SCAN is typically 20 to 30% too narrow, by our tests."], "structure": {"cell": {"a": 6.505, "b": 5.762, "c": 5.15}, "sites": [["Mg", "4b", 0.2491, 0.1693, 0], ["Ti", "2a", 0, 0.3417, 0.4941], ["Ge", "2a", 0, 0.6644, 0.991], ["N", "2a", 0, 0.3636, 0.1252], ["N", "2a", 0, 0.6479, 0.6289], ["N", "4b", 0.2439, 0.8161, 0.0894]], "relaxed_in": "r²SCAN", "starting_structure": "a calculated one from the Alexandria database"}, "values": {"net_doping_per_cm3": [1e+18, 1e+19, 1e+20, 1e+21], "seebeck_coefficient_microvolt_per_K": {"300 K": [-548, -350, -164, -47], "600 K": [-639, -441, -248, -98], "900 K": [-702, -504, -309, -142]}, "seebeck_coefficient_with_scattering_by_density_of_states_microvolt_per_K": {"300 K": [-500, -304, -124, -2], "600 K": [-581, -383, -190, -24], "900 K": [-631, -433, -237, -58]}, "seebeck_coefficient_by_axis_microvolt_per_K": {"a": {"300 K": [-543, -346, -160, -50], "600 K": [-638, -441, -249, -110], "900 K": [-710, -512, -318, -156]}, "b": {"300 K": [-570, -372, -182, -45], "600 K": [-651, -453, -257, -82], "900 K": [-696, -498, -301, -116]}, "c": {"300 K": [-545, -348, -162, -42], "600 K": [-633, -435, -242, -86], "900 K": [-691, -493, -298, -127]}}, "conductivity_over_relaxation_time_1e18_per_ohm_m_s": {"300 K": [0.021, 0.21, 2.0, 15], "600 K": [0.018, 0.18, 1.8, 14], "900 K": [0.015, 0.15, 1.5, 12]}, "conductivity_over_relaxation_time_by_axis_1e18_per_ohm_m_s": {"a": {"300 K": [0.034, 0.34, 3.2, 23], "600 K": [0.029, 0.29, 2.8, 22], "900 K": [0.024, 0.24, 2.4, 20]}, "b": {"300 K": [0.0095, 0.096, 1.0, 9.8], "600 K": [0.0098, 0.098, 0.98, 8.1], "900 K": [0.0082, 0.082, 0.81, 6.3]}, "c": {"300 K": [0.018, 0.18, 1.8, 13], "600 K": [0.016, 0.16, 1.5, 11], "900 K": [0.013, 0.12, 1.2, 9.2]}}, "fermi_level_above_the_conduction_band_bottom_eV": {"300 K": [-0.1, -0.04, 0.03, 0.21], "600 K": [-0.26, -0.14, -0.01, 0.18], "900 K": [-0.45, -0.27, -0.08, 0.14]}, "conductivity_mass_in_electron_masses": {"300 K": [1.4, 1.4, 1.4, 1.8], "600 K": [1.5, 1.5, 1.6, 2.0], "900 K": [1.9, 1.9, 1.9, 2.4]}, "seebeck_mass_in_electron_masses": {"300 K": [1.5, 1.5, 1.5, 1.6], "600 K": [1.5, 1.5, 1.6, 1.8], "900 K": [1.7, 1.7, 1.7, 1.9]}, "highest_power_factor_over_relaxation_time_1e10_W_per_m_K2_s": {"300 K": 5.5, "600 K": 14, "900 K": 24}, "doping_at_that_power_factor_per_cm3": {"300 K": 1e+20, "600 K": 4e+20, "900 K": 9e+20}, "seebeck_coefficient_at_that_power_factor_microvolt_per_K": {"300 K": -145, "600 K": -142, "900 K": -148}, "gap_of_these_bands_eV": 3.06}, "ground_state": {"method": "r²SCAN", "program": "dft", "energy_above_hull_meV_per_atom": 80, "magnetic_order": "none"}, "notes_on_the_results": {"notes": ["The bands have a gap of 3.06 eV, against a gap of 3.07 eV without spin–orbit coupling.", "Within 0.3 eV of their bottom, the conduction bands have minima at the zone-boundary point k = (0, 0.5, 0) (one valley). Here k is in the reciprocal axes of the conventional cell. Valleys with a barrier of under 15 meV between them count as one."]}, "run_times": {"this_property": ["r²SCAN+SOC single point with band energies, 3 runs (16 atoms, 48 k-points): from 21 s (bands at 30 k-points) to 51 s (bands at 115 k-points) on 16 vCPUs (Intel Xeon), summing to 1.8 min.", "BoltzTraP2, band interpolation and Boltzmann transport (16 atoms, 30 bands, 150 irreducible k-points): 9 s on 4 vCPUs (AMD EPYC).", "BoltzTraP2, band interpolation and search for valleys (16 atoms, 30 bands, 150 irreducible k-points): 3 s on 4 vCPUs (AMD EPYC).", "Together these used 30 vCPU-minutes."]}}